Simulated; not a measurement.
{"formula": "ZnSnF4", "space_group": "P-1", "property": "relaxed structure and formation energy", "method": {"name": "r²SCAN", "program": "dft", "known_error": "On oxides and halides in our tests, it missed measured formation enthalpies by 0.07 eV per atom and volumes by 1% on average. Its competing phases and elements may have used one too. Put on one zero, their energies agreed within 0.13 meV per atom in nine of ten, but about one magnetic run in fifty ended in another state."}, "notes": ["A learned potential took the relaxation's first steps, and DFT finished it. No distortion of lower symmetry was looked for, except any that an order of spins or orbitals brings, so the crystal may be unstable against one.", "The values with spin–orbit coupling rest on a further run, with no atom moved. All the others leave it out.", "The hull is built from a list of measured and predicted phases of these elements, in the same method. Most of those were relaxed by a learned potential and then loosely by DFT, which in a few left the potential's cell as it was.", "A label such as Zn1 counts that element's sites, in the structure's order.", "The formation energy is relative to hcp Zn, grey Sn and F₂ molecules.", "Our list of phases has no other structure of this formula, so none was compared.", "The gap of a halide in r²SCAN is typically 25 to 35% too narrow, by our tests."], "structure": {"cell": {"a": 5.021, "b": 5.444, "c": 6.663, "alpha": 72.8, "beta": 70.86, "gamma": 89.57}, "sites": [["Zn", "1a", 0, 0, 0], ["Zn", "1e", 0.5, 0.5, 0], ["Sn", "2i", 0.2309, 0.7327, 0.5659], ["F", "2i", 0.0203, 0.9731, 0.3089], ["F", "2i", 0.1816, 0.4533, 0.3058], ["F", "2i", 0.236, 0.3486, 0.88], ["F", "2i", 0.3481, 0.829, 0.8787]], "relaxed_in": "r²SCAN", "before_relaxation": {"source": "a calculated one from the Alexandria database", "space_group": "P-1", "cell": {"a": 5.144, "b": 5.58, "c": 6.719, "alpha": 72.93, "beta": 70.89, "gamma": 89.62}, "sites": [["Zn", "1a", 0, 0, 0], ["Zn", "1e", 0.5, 0.5, 0], ["Sn", "2i", 0.2262, 0.7297, 0.5648], ["F", "2i", 0.0251, 0.9751, 0.3061], ["F", "2i", 0.1878, 0.4549, 0.3081], ["F", "2i", 0.2448, 0.3445, 0.873], ["F", "2i", 0.3439, 0.8239, 0.8742]]}}, "values": {"formation_energy_eV_per_atom": -2.479, "energy_above_hull_meV_per_atom": 19, "cohesive_energy_eV_per_atom": 3.85, "band_gap_eV": 3.52, "gap_is_direct": true, "least_direct_gap_eV": 3.52, "density_g_per_cm3": 5.28, "volume_Å3_per_atom": 13.63, "magnetic_order": "none", "formation_energy_with_spin_orbit_eV_per_atom": -2.473, "band_gap_with_spin_orbit_eV": 3.5, "least_direct_gap_with_spin_orbit_eV": 3.5, "dimensions_of_bonding": 3, "is_polar": false, "nearest_neighbours_Å": {"Zn–F": 1.99, "Sn–F": 2.1}, "neighbours": {"Zn1 and Zn2": "6 F at 1.99 to 2.08 Å [ZnF₆ octahedron, angles 80 to 100°]", "Sn": "6 F at 2.10 to 2.69 Å", "F1": "1 Zn at 2.06 Å and 2 Sn at 2.22 and 2.37 Å", "F2": "1 Zn at 2.08 Å and 2 Sn at 2.10 and 2.69 Å", "F3 and F4": "2 Zn at 1.99 to 2.04 Å (131 to 134° apart) and 1 Sn at 2.49 to 2.53 Å"}, "shortest_distances_of_other_pairs_Å": {"Zn–Sn": 3.48, "Sn–Sn": 3.69, "Zn–Zn": 3.69}, "lowest_mixture_of_other_formulas": [{"formula": "ZnF2", "space_group": "P4_2/mnm", "share_of_atoms": 0.5, "formation_energy_eV_per_atom": -2.591, "structure_is_from": "the Materials Project"}, {"formula": "SnF2", "space_group": "Pbcn", "share_of_atoms": 0.5, "formation_energy_eV_per_atom": -2.406, "structure_is_from": "our own calculations"}], "energy_above_that_mixture_meV_per_atom": 19}, "notes_on_the_results": {"notes": ["Through its 6 F, each Zn shares edges with 2 Sn, and corners with 4 Zn (Zn–F–Zn 131 to 134°) and 4 Sn. Through its 6 F, Sn shares edges with 2 Zn and 2 Sn, and corners with 4 Zn.", "The SnF₂ in the mixture lies 4 meV per atom below a measured form, which is in space group C2/c (COD 1523455).", "The relaxed crystal is itself among the listed phases, one from Alexandria.", "No moments survive from a start with parallel spins.", "The band gap is direct, at the zone-boundary point k = (0, 0, 0.5). Here k is in the reciprocal axes of the conventional cell."]}, "run_times": {"relaxation_and_ground_state": ["The learned potential PET-MAD, first guess at the structure, which DFT may not use (12 atoms): 10 s on 4 vCPUs (Intel Xeon).", "r²SCAN single point, 2 runs (12 atoms): 7 s (36 k-points) and 16 s (60 k-points, spin-polarised) on 4 vCPUs (AMD EPYC).", "r²SCAN single point (12 atoms, 270 k-points): 10 s on 16 vCPUs (AMD EPYC).", "r²SCAN relaxation (12 atoms, 60 k-points, 7 steps): 7 s on 16 vCPUs (AMD EPYC).", "r²SCAN single point with band energies (12 atoms, 60 k-points, bands at 203 k-points): 9 s on 16 vCPUs (AMD EPYC).", "r²SCAN single point with band energies (12 atoms, 60 k-points, bands at 7 k-points): 14 s on 4 vCPUs (AMD EPYC).", "r²SCAN+SOC single point with band energies (12 atoms, 36 k-points, bands at 14 k-points): 11 s on 16 vCPUs (AMD EPYC).", "Together these used 13 vCPU-minutes."]}}